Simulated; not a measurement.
{"formula": "KOsF6", "space_group": "R-3", "property": "altermagnetism and spin splitting", "method": {"name": "r²SCAN", "program": "dft", "known_error": "Its classing of a given order agreed with a second analysis for all 137 antiferromagnets in our tests, so it is as sure as the calculated order and structure."}, "notes": ["In the calculated order, spins are opposed in all of the Os–Os pairs at 4.94 Å and in none at 6.51 Å. The real crystal's pattern can be another.", "The values leave out spin–orbit coupling.", "The remaining notes are on the crystal's structure and ground state.", "With spin–orbit coupling a gap in r²SCAN is usually too narrow, so it needn't be nearer the real one than the gap without.", "The magnetic orders were compared without spin–orbit coupling, which is strong on Os, and can change which is lowest.", "r²SCAN can choose the wrong magnetic order, or give one to a crystal that really has none."], "caution": "The crystal's structure or ground state is in some doubt; see the notes after the results.", "values": {"is_altermagnet": false, "largest_spin_moment_within_a_sphere_μB": 1.42}, "structure": {"cell": {"a": 7.423, "c": 7.359}, "sites": [["K", "3a", 0, 0, 0], ["Os", "3b", 0, 0, 0.5], ["F", "18f", 0.0627, 0.2284, 0.6529]], "relaxed_in": "r²SCAN", "starting_structure": "a measured one from the Crystallography Open Database"}, "ground_state": {"method": "r²SCAN", "program": "dft", "energy_above_hull_meV_per_atom": 0, "magnetic_order": "antiferromagnetic"}, "notes_on_the_results": {"notes": ["It isn't an altermagnet, since a translation takes one spin's atoms to the other's, which makes the two spins' bands the same at every k-point. None of the orders that were searched is one.", "The remaining notes are on the crystal's structure and ground state.", "Without a U, the gap in r²SCAN of a compound with moments on an open d shell can be several times too narrow."]}}